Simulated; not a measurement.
{"formula": "Mg3V2O8", "space_group": "R-3m", "property": "point defect", "of": {"defect": "Mo on V's site"}, "method": {"name": "DD-RSH-CAM supercell at one k-point, with the atoms held where r²SCAN left them after a search in PBEsol, and corrected for its size", "program": "VASP 6.6.1, with our DFT code for the band gap and the permittivities, and pydefect 0.10.1 for the correction", "known_error": "Seventeen donors' levels were 0.19 eV from measured ones on average, but the six deeper than 0.1 eV were 0.4 off and the worst 1.7."}, "notes": ["Charges from +1 to −1 were calculated, in a supercell of 78 atoms whose images lie 9.8 Å apart. There, at one mean-value k-point, away from Γ, VASP relaxed eleven defect structures with PBEsol, and then, with r²SCAN, the best at each charge that the defect held. A relaxation stops, often at its first step in the second functional, once it is predicted to gain under 4 meV more in the first or 8 meV in the second, and that gain is counted. One that runs out of steps may have up to 50 meV left. The size correction (after Kumagai and Oba) uses a static permittivity of 8.4 to 9.3 by axis.", "Only the nearest neighbours are listed, so longer bonds may be left out.", "The remaining notes are on the crystal's structure and ground state.", "In our tests on thirteen oxides of pentavalent V, the gap in r²SCAN was from 13% narrower than the measured one to 30% wider, and more often wider."], "caution": "Some of these results are doubtful; see the notes after them.", "structure": {"cell": {"a": 5.992, "c": 13.728}, "sites": [["Mg", "9d", 0.5, 0, 0.5], ["V", "6c", 0, 0, 0.3759], ["O", "6c", 0, 0, 0.2445], ["O", "18h", 0.154, 0.846, 0.5824]], "relaxed_in": "r²SCAN", "starting_structure": "a calculated one from the Materials Project"}, "values": {"host_band_gap_eV": 6.92, "stable_charges": [1, 0], "transition_levels": [{"charges": "+1/0", "above_valence_band_eV": 4.69, "below_conduction_band_eV": 2.23}]}, "ground_state": {"method": "r²SCAN", "program": "our DFT code", "energy_above_hull_meV_per_atom": 19, "magnetic_order": "none"}, "notes_on_the_results": {"notes": ["VASP then ran DD-RSH-CAM on two of the defect's structures and on the perfect cell, with the atoms held. Those are the states that were stable in r²SCAN or might become so, with any other spin that lay lowest in PBEsol but that neither of the two could hold, and the hybrid hasn't tested any other charge. The valence-band top is the perfect cell's highest level, moved by r²SCAN's step from its k-point to the true top, and the gap of 6.9 eV is DD-RSH-CAM's by our DFT code. DD-RSH-CAM's share of exact exchange falls from 100% at short range to 29% at long range, which is the inverse of the crystal's electronic permittivity, and is half way between at 0.3 Å. Where a band edge is made of d levels whose shell isn't full, DD-RSH-CAM's gap can be far too wide: by 1 to 3 eV in the monoxides from MnO to NiO (Liu et al., 2020, J. Phys.: Condens. Matter 32, 015502). In our tests it is 0.7 eV too wide in TiO₂, whose shell is empty, and in LiCoO₂, whose cobalt has no moment, it is 6.5 eV where HSE06 gives 4.2.", "As the Fermi level rises through the gap, the defect's charge goes from +1 to 0. (+1/0) lies 4.69 eV above the valence-band top and 2.23 eV below the conduction-band bottom. No negative state was found to be stable in the gap.", "Counting from the valence-band top, the study from r²SCAN's energies, in HSE06's gap of 5.0 eV, has (+1/0) at 3.91 eV. That puts (+1/0) 1.07 eV below HSE06's conduction-band bottom.", "At a charge of +1, it has 4 O at 1.75 to 1.84 Å, where V had 4 O at 1.70 to 1.80 Å. At a charge of 0, with one unpaired electron and 83% of the atoms' spin on one Mo, it has 4 O at 1.81 to 1.90 Å, where V had 4 O at 1.70 to 1.80 Å.", "At a charge of 0, DD-RSH-CAM leaves a force of 0.9 eV/Å, net of any in the perfect cell, on an atom, so that state might gain up to some tenths of an eV by relaxing.", "Where Mo has a partly filled d or f shell, its levels are less sure, since its structures and spins come from semilocal functionals, and a hybrid too can misplace such a shell. At a charge of −1 the extra electrons spread widely from each of the search's usual starting structures that settled in PBEsol, whose conduction band lies too low. A DX centre isn't ruled out.", "The remaining notes are on the crystal's structure and ground state.", "The crystal lies 19 meV per atom above another structure of this formula, one from the Materials Project in space group Cmce."]}, "run_times": {"this_property": ["Our DFT code, r²SCAN DFPT permittivity and Born charges with their ground state (13 atoms, 4×4×4 k-mesh, further k-points of its own for the field's response): 7 s on 16 vCPUs (AMD EPYC).", "Our DFT code, RPA@r²SCAN dielectric matrix at one q-point with its ground state (13 atoms, 4 k-points, 1,277 empty bands, 150 eV screening cutoff): 10 s on 16 vCPUs (AMD EPYC).", "Our DFT code, DD-RSH-CAM single point (13 atoms, 50 k-points): 21 s on 16 vCPUs (Intel Xeon).", "Our DFT code, DD-RSH-CAM's screened stand-in single point with band energies (13 atoms, 50 k-points, bands at 4 k-points): 37 s on 16 vCPUs (AMD EPYC).", "Our DFT code, r²SCAN single point (13 atoms, 4×4×4 k-mesh): 5 s on 4 vCPUs (AMD EPYC).", "Our DFT code, HSE06 single point with band energies (13 atoms, 50 k-points, bands at 4 k-points): 32 s on 16 vCPUs (AMD EPYC).", "Our DFT code, r²SCAN single point with band energies (13 atoms, 5×5×5 k-mesh, bands at 4 k-points): 6 s on 4 vCPUs (AMD EPYC).", "Our DFT code, r²SCAN DFPT Γ-point phonons, permittivity and Born charges with their ground state (13 atoms, 4×4×4 k-mesh, further k-points of its own for the field's response): 18 s on 16 vCPUs (AMD EPYC).", "pydefect, finite-size charge corrections, 12 runs: 2 to 3 s each on 4 vCPUs, summing to 32 s.", "Its runs, timed or not, include those on the perfect crystal, and the semilocal search for the defect's structures."]}}